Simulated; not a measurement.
{"formula": "Na3Tl3PbCl8", "space_group": "R-3m", "property": "electric field gradients and quadrupole couplings", "method": {"name": "r²SCAN+rVV10", "program": "dft", "known_error": "In our tests on 74 crystals, 83 quadrupole couplings of various elements lay typically 10% from the measured ones, and within 25% four times in five, though small ones can be far off."}, "notes": ["The gradients are for atoms at rest. Vzz is the tensor's principal value of largest size. A coupling is the size of eQVzz/h, for the isotope's tabulated quadrupole moment Q (Stone, IAEA, INDC(NDS)-0833, 2021). A site's number counts its element's sites in the structure's order.", "Spin–orbit coupling is left out, which can move the gradients at and beside Tl and Pb. In our tests it moved some heavy elements' by next to nothing, and Bi's in Bi₂Se₃ by over half.", "We haven't compared a gradient at Tl and Pb with measurement, so the known error doesn't cover it.", "The remaining notes are on the crystal's structure and ground state.", "Without spin–orbit coupling, the gap in r²SCAN+rVV10 of a halide of Tl or Pb is typically about 10% too narrow.", "With spin–orbit coupling a gap in r²SCAN+rVV10 is usually too narrow, so it needn't be nearer the real one than the gap without."], "values": {"sites": {"Na": {"Vzz_1e21_V_per_m2": -0.145, "asymmetry": 0.35, "isotope": "23Na", "quadrupole_coupling_size_MHz": 0.366, "highest_NQR_line_MHz": 0.186}, "Tl": {"Vzz_1e21_V_per_m2": -6.29, "asymmetry": 0.13}, "Pb": {"Vzz_1e21_V_per_m2": 3.03, "asymmetry": 0.0}, "Cl1": {"Vzz_1e21_V_per_m2": 0.93, "asymmetry": 0.0, "Vzz_axis": "along c", "isotope": "35Cl", "quadrupole_coupling_size_MHz": 1.83, "highest_NQR_line_MHz": 0.917}, "Cl2": {"Vzz_1e21_V_per_m2": 1.66, "asymmetry": 0.64, "Vzz_axis": "towards a neighbouring Pb", "isotope": "35Cl", "quadrupole_coupling_size_MHz": 3.29, "highest_NQR_line_MHz": 1.75}}}, "structure": {"cell": {"a": 8.19, "c": 21.994}, "sites": [["Na", "9d", 0.5, 0, 0.5], ["Tl", "9e", 0.5, 0, 0], ["Pb", "3b", 0, 0, 0.5], ["Cl", "6c", 0, 0, 0.2365], ["Cl", "18h", 0.1626, 0.8374, 0.0954]], "relaxed_in": "r²SCAN+rVV10", "starting_structure": "a calculated one from the Alexandria database"}, "ground_state": {"method": "r²SCAN+rVV10", "program": "dft", "energy_above_hull_meV_per_atom": 50, "magnetic_order": "none"}, "notes_on_the_results": {"notes": ["By Löwdin's projections, Cl1's p orbital along the axis of Vzz holds 1.85 electrons, and the two across it 1.88 each on average; Cl2's p orbital along the axis of Vzz holds 1.82 electrons, and the two across it 1.87 each on average. These counts move charge from anions to cations, so they compare only between sites with like neighbours, and to about 0.03 electron. In our tests an imbalance of under 0.2 electron followed the gradient poorly."]}, "run_times": {"this_property": ["r²SCAN+rVV10 single point with electric field gradients (15 atoms, 98 k-points): 27 s on 4 vCPUs (Intel Xeon).", "r²SCAN+rVV10 single point (15 atoms, 98 k-points): 34 s on 4 vCPUs (Intel Xeon).", "Together these used 4.1 vCPU-minutes."]}}